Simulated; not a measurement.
{"formula": "KCaBeBr5", "space_group": "C2/c", "property": "spin–orbit splittings at the band edges", "method": {"name": "r²SCAN with spin–orbit coupling", "program": "dft", "known_error": "In our tests on 11 semiconductors with no atom heavier than tellurium, r²SCAN's split-off energies were typically 5% under the measured ones (in Carrier and Wei, arXiv:cond-mat/0403409), while its gaps are usually too narrow, and its spin splittings have had only one test against measurement (Sakano et al., arXiv:1205.3005)."}, "notes": ["The bands, and so the gap, were made self-consistent with spin–orbit coupling, with no atom moved.", "The crystal has an inversion, which with time reversal keeps every level twofold, so no band's spins are split.", "The remaining notes are on the crystal's structure and ground state.", "The gap of a halide in r²SCAN+rVV10 is typically 25 to 35% too narrow, by our tests."], "structure": {"cell": {"a": 9.128, "b": 12.069, "c": 9.885, "beta": 114.18}, "sites": [["K", "4e", 0, 0.3575, 0.25], ["Ca", "4a", 0, 0, 0], ["Be", "4e", 0, 0.6859, 0.25], ["Br", "4e", 0, 0.0986, 0.25], ["Br", "8f", 0.1231, 0.2134, 0.6435], ["Br", "8f", 0.1699, 0.4194, 0.9295]], "relaxed_in": "r²SCAN+rVV10", "starting_structure": "a calculated one from the Alexandria database"}, "values": {"r²SCAN_gap_without_the_coupling_eV": 5.35, "r²SCAN_gap_with_the_coupling_eV": 5.24, "valence_top_at": "Γ", "conduction_bottom_at": "Γ", "valence_spin_splitting_meV": 0, "valence_spin_splitting_coefficient_α_eV_Å": 0, "conduction_spin_splitting_meV": 0, "conduction_spin_splitting_coefficient_α_eV_Å": 0}, "ground_state": {"method": "r²SCAN+rVV10", "program": "dft", "energy_above_hull_meV_per_atom": 34, "magnetic_order": "none"}, "notes_on_the_results": {"notes": ["Without the coupling, neither edge is a threefold level that lies clear of the other bands, so no split-off energy is given."]}, "run_times": {"this_property": ["r²SCAN single point (16 atoms, 3×3×3 k-mesh): 11 s on 4 vCPUs (Intel Xeon).", "r²SCAN single point (16 atoms, 84 k-points): 13 s on 16 vCPUs (Intel Xeon).", "r²SCAN single point with band energies (16 atoms, 3×3×3 k-mesh, bands at 55 k-points): 18 s on 16 vCPUs (Intel Xeon).", "r²SCAN single point with band energies (16 atoms, 3×3×3 k-mesh, bands at 5 k-points): 13 s on 4 vCPUs (Intel Xeon).", "r²SCAN+SOC single point with band energies (16 atoms, 3×3×3 k-mesh, with a search for the band edges over many further k-points): 13 s on 16 vCPUs (Intel Xeon).", "Together these used 13 vCPU-minutes."]}}